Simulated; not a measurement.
{"material": "amorphous SiO₂/largely crystalline HfO₂ with an oxide layer of 75% Sm and 25% Ga", "family": "dipole layers between amorphous silica and largely crystalline hafnia", "design": {"dopant": "Sm", "codopant": "Ga", "share": 25}, "added_cations_1e14_per_cm2": {"Ga": 1.81, "Sm": 5.44}, "method": "Learned potentials made this structure. NEP89 quenched the two films, and PET-MAD relaxed them, and then, with every mass set to 25 u, melted the middle of the stack at 5000 K, held it at 3200 K for 4.5 ps, cooled it to 1400 K in 9 ps and then to 100 K, and relaxed it. r²SCAN in our DFT code at 500 eV (PAW, Γ point, dipole correction) then relaxed it for up to 12 steps, towards 0.12 eV/Å. Atoms tagged 0 stayed where the potentials put them, and those tagged 2 moved as one body. The undoped stacks' and crystalline oxides' values were calculated beforehand in our DFT code, with the same PAW files. A threshold shift is the vacuum step of a blank, which is the same stack with a layer of HfO₂, less this stack's. The learned potential is poor for open 4f shells, so it melted Y in place of Sm, and only the DFT relaxation tells the two apart. There Sm is trivalent, with its 4f electrons held in the core, so their levels are left out of the gap.", "check_against_measurements": "This method missed its check: for six elements, differences between mean shifts were 0.32 V off, where 0.25 was allowed and predicting no change gives 0.44. That supports a large change's direction, and not its size. The other quantities are unchecked. No measured shift was compared for Ga. No measured shift was compared for Sm.", "limits": "There is no silicon channel, gate metal or fixed charge, and the layer was put at the interface by hand. The potentials have no explicit long-range electrostatics. PET-MAD's energies favour large dipoles more than r²SCAN's do, so it probably exaggerates differences between layers. The slab's free faces can set its gap. The melt's height is fixed by an assumed volume for each oxide, which the added thickness mostly repeats.", "note": "This is one small glass. Its step scatters from glass to glass by 0.6 to 1.2 V, depending on the layer, so only the mean of many is a prediction. A state's shares are as our DFT code divides it among the atoms, and another division would give other shares.", "caution": "Some of these results are doubtful; see the notes after them.", "zero_of_the_shifts": "The blank only adds HfO₂ to HfO₂, which should shift nothing, yet its vacuum step lies 0.26 ± 0.05 V from that of the stack with no layer, for an unknown cause. So the zero of these shifts is unsure by about that much, and those from the blank were mostly more negative than the measured ones.", "threshold_shift_of_all_cells_V": {"mean": -0.354, "standard_error": 0.072, "cells": 126, "mean_from_the_stack_with_no_layer": -0.102}, "r2SCAN": {"vacuum_step_hafnia_less_silica_eV": -1.272, "slab_gap_eV": 3.809, "highest_filled_state_shares": {"O": 0.95, "Si": 0.0, "Hf": 0.05, "Sm": 0.0, "Ga": 0.0}, "lowest_empty_state_shares": {"O": 0.52, "Si": 0.02, "Hf": 0.28, "Sm": 0.15, "Ga": 0.04}, "threshold_shift_V": -0.388, "largest_force_left_eV_per_angstrom": 0.053, "dopants": {"Ga": {"effective_coordination_number": 4.19, "oxygen_bond_angstrom": 1.872, "share_of_its_oxygens_on_Si": 0.11, "share_of_its_oxygens_on_Hf": 0.89}, "Sm": {"effective_coordination_number": 5.58, "oxygen_bond_angstrom": 2.342, "share_of_its_oxygens_on_Si": 0.37, "share_of_its_oxygens_on_Hf": 0.67}}, "Si_O_Si_bridges": 42, "oxygens_on_one_Si": 13, "O_O_bonds": 0}, "structure_from_the_learned_potentials": {"cell_angstrom": [10.5, 10.5, 29.0], "elements": "O O O O O O Si O O O O Si O Si O O O O O O Si Si O O O Si O O Si Si O O Si O O O Si Si O O O Si O Si O Si O O O O O Si Si Si O O Si Si O Si O Si O Si O O O Si O O O Si O Hf Hf O O Hf O Hf Hf O O Hf O O Hf O O O O O Hf Hf Hf O O O O O O Hf O Hf O O O Hf O Hf O Hf Hf Hf O O Hf O O O O O O Hf O O O O O O O O Hf O O O Hf Hf O O Hf Hf O O O O O Sm O O O O O Sm Sm Sm Sm Ga O Sm O O O Ga", "tags": "01110010100100101010101110010100001011001011010001100111001001001101110112221122112222222111111122212222122211122111112121111222112112212122211111111111111111111111", "positions_angstrom": [[5.513, 0.102, 5.537], [9.511, 0.817, 9.856], [10.189, 6.16, 12.327], [6.234, 6.878, 10.326], [1.048, 9.253, 6.3], [4.401, 6.578, 8.425], [4.375, 3.598, 9.734], [0.268, 1.223, 5.495], [2.938, 3.033, 14.58], [9.171, 1.807, 7.482], [7.974, 6.078, 5.367], [1.696, 0.687, 12.03], [6.774, 4.021, 6.346], [9.333, 6.546, 8.109], [8.282, 9.647, 11.578], [2.059, 8.61, 8.614], [10.446, 8.977, 10.167], [5.366, 3.629, 8.427], [9.709, 6.317, 9.707], [2.837, 3.448, 8.987], [5.13, 7.661, 9.367], [8.251, 4.642, 6.146], [4.516, 4.975, 10.679], [6.719, 4.867, 12.172], [7.375, 1.533, 12.077], [6.03, 10.327, 8.551], [4.247, 4.987, 6.383], [6.471, 0.206, 10.003], [10.263, 1.562, 8.634], [1.553, 8.656, 10.124], [8.074, 7.434, 7.554], [4.642, 2.486, 6.128], [9.298, 1.867, 5.862], [9.106, 3.44, 5.424], [0.067, 0.271, 12.203], [2.879, 0.58, 6.036], [6.947, 0.096, 11.516], [10.071, 5.405, 13.743], [4.71, 0.629, 8.01], [7.489, 8.835, 5.44], [8.882, 4.292, 13.69], [4.408, 0.924, 6.42], [1.567, 7.183, 10.796], [1.354, 3.189, 14.76], [7.22, 0.104, 7.497], [7.095, 4.58, 13.756], [5.75, 8.758, 8.314], [9.016, 5.047, 7.535], [2.831, 7.26, 6.48], [10.06, 6.467, 15.02], [2.168, 9.87, 11.061], [1.318, 0.357, 6.416], [1.547, 7.996, 7.206], [1.58, 3.282, 10.048], [4.634, 2.468, 10.858], [1.175, 4.658, 10.804], [7.268, 7.373, 6.121], [4.265, 6.544, 6.803], [5.63, 10.231, 12.395], [5.257, 3.793, 6.815], [1.049, 0.831, 7.953], [5.629, 5.87, 11.469], [5.643, 7.14, 6.161], [7.098, 10.354, 5.885], [1.792, 2.061, 11.16], [4.109, 8.347, 10.375], [0.276, 7.023, 7.489], [9.683, 10.144, 10.936], [6.942, 2.941, 14.075], [0.262, 2.97, 9.196], [8.124, 0.929, 5.223], [0.37, 6.068, 10.841], [0.669, 10.321, 18.013], [0.319, 2.043, 23.346], [0.319, 7.298, 23.344], [5.572, 3.196, 23.768], [7.242, 10.087, 17.895], [4.406, 3.621, 15.84], [9.073, 8.448, 23.769], [9.07, 9.883, 22.24], [2.295, 8.778, 18.421], [9.165, 10.35, 20.007], [2.064, 8.446, 23.77], [7.319, 7.299, 23.349], [7.319, 0.794, 21.76], [3.818, 0.794, 21.757], [2.069, 4.632, 22.247], [5.57, 8.447, 23.777], [9.07, 6.005, 23.718], [5.404, 4.69, 14.402], [6.08, 3.205, 16.895], [2.045, 8.466, 16.393], [6.814, 9.35, 16.118], [8.336, 6.537, 16.34], [7.231, 0.734, 19.602], [8.957, 4.749, 20.098], [7.323, 3.52, 21.953], [3.819, 6.045, 21.762], [0.322, 6.036, 21.765], [3.665, 10.373, 17.773], [0.321, 3.511, 21.955], [3.819, 7.296, 23.349], [5.566, 0.756, 23.714], [2.068, 9.881, 22.239], [2.454, 2.055, 19.542], [0.319, 8.76, 21.946], [2.072, 6.003, 23.719], [5.571, 4.636, 22.243], [2.089, 4.998, 20.0], [4.074, 0.81, 19.594], [8.218, 4.688, 17.116], [5.569, 9.884, 22.245], [9.073, 4.634, 22.246], [9.528, 3.211, 17.343], [5.314, 4.931, 20.049], [8.167, 2.244, 18.616], [1.893, 3.684, 18.458], [5.584, 10.049, 20.14], [2.067, 3.193, 23.775], [7.331, 6.06, 14.496], [3.82, 3.519, 21.958], [4.865, 1.553, 15.31], [8.789, 2.141, 15.878], [1.818, 6.906, 15.199], [3.551, 5.982, 15.58], [9.068, 0.753, 23.713], [3.82, 8.767, 21.96], [0.319, 0.787, 21.761], [5.651, 2.049, 19.463], [2.398, 7.89, 13.734], [7.318, 6.046, 21.765], [7.298, 0.337, 14.918], [5.243, 6.746, 14.805], [9.07, 3.195, 23.772], [5.567, 6.005, 23.717], [0.159, 2.591, 18.892], [7.32, 2.05, 23.342], [10.337, 6.028, 19.5], [7.318, 8.768, 21.958], [2.068, 0.751, 23.711], [3.818, 2.046, 23.343], [0.639, 0.869, 19.678], [2.251, 10.042, 20.116], [6.397, 7.272, 16.446], [3.538, 7.355, 18.864], [0.979, 3.062, 16.358], [2.826, 0.444, 13.2], [9.408, 9.059, 18.174], [4.948, 8.88, 14.989], [3.555, 4.027, 17.539], [0.648, 7.869, 19.124], [8.898, 6.946, 18.28], [8.639, 8.589, 16.113], [3.895, 8.843, 12.38], [3.396, 10.349, 15.544], [6.862, 4.001, 18.926], [5.175, 1.928, 12.84], [6.854, 1.979, 15.773], [5.069, 6.852, 12.715], [8.922, 1.748, 13.705], [0.54, 2.157, 13.867], [1.03, 4.748, 14.195], [0.386, 4.997, 17.898], [3.817, 5.936, 19.882]]}, "structure_after_r2SCAN": {"cell_angstrom": [10.5, 10.5, 29.0], "elements": "O O O O O O Si O O O O Si O Si O O O O O O Si Si O O O Si O O Si Si O O Si O O O Si Si O O O Si O Si O Si O O O O O Si Si Si O O Si Si O Si O Si O Si O O O Si O O O Si O Hf Hf O O Hf O Hf Hf O O Hf O O Hf O O O O O Hf Hf Hf O O O O O O Hf O Hf O O O Hf O Hf O Hf Hf Hf O O Hf O O O O O O Hf O O O O O O O O Hf O O O Hf Hf O O Hf Hf O O O O O Sm O O O O O Sm Sm Sm Sm Ga O Sm O O O Ga", "tags": "01110010100100101010101110010100001011001011010001100111001001001101110112221122112222222111111122212222122211122111112121111222112112212122211111111111111111111111", "positions_angstrom": [[5.513, 0.102, 5.537], [9.525, 0.85, 9.873], [10.152, 6.278, 12.269], [6.188, 6.908, 10.334], [1.048, 9.253, 6.3], [4.401, 6.578, 8.425], [4.361, 3.606, 9.714], [0.268, 1.223, 5.495], [2.961, 3.242, 14.538], [9.171, 1.807, 7.482], [7.974, 6.078, 5.367], [1.715, 0.793, 11.944], [6.774, 4.021, 6.346], [9.333, 6.546, 8.109], [8.304, 9.818, 11.688], [2.059, 8.61, 8.614], [10.442, 9.014, 10.219], [5.366, 3.629, 8.427], [9.695, 6.371, 9.7], [2.837, 3.448, 8.987], [5.102, 7.684, 9.358], [8.251, 4.642, 6.146], [4.476, 4.974, 10.682], [6.648, 4.932, 12.187], [7.341, 1.731, 11.975], [6.03, 10.327, 8.551], [4.247, 4.987, 6.383], [6.518, 0.192, 9.988], [10.263, 1.562, 8.634], [1.558, 8.71, 10.12], [8.074, 7.434, 7.554], [4.642, 2.486, 6.128], [9.298, 1.867, 5.862], [9.106, 3.44, 5.424], [0.118, 0.359, 12.208], [2.879, 0.58, 6.036], [6.956, 0.252, 11.511], [10.05, 5.61, 13.719], [4.71, 0.629, 8.01], [7.489, 8.835, 5.44], [8.858, 4.507, 13.737], [4.408, 0.924, 6.42], [1.58, 7.244, 10.806], [1.378, 3.423, 14.722], [7.22, 0.104, 7.497], [7.069, 4.772, 13.777], [5.75, 8.758, 8.314], [9.016, 5.047, 7.535], [2.831, 7.26, 6.48], [10.023, 6.739, 14.927], [2.168, 9.983, 10.983], [1.318, 0.357, 6.416], [1.547, 7.996, 7.206], [1.549, 3.355, 9.994], [4.6, 2.444, 10.783], [1.147, 4.73, 10.748], [7.268, 7.373, 6.121], [4.265, 6.544, 6.803], [5.663, 10.376, 12.401], [5.257, 3.793, 6.815], [1.049, 0.831, 7.953], [5.556, 5.913, 11.467], [5.643, 7.14, 6.161], [7.098, 10.354, 5.885], [1.748, 2.171, 11.121], [4.059, 8.396, 10.32], [0.276, 7.023, 7.489], [9.704, 10.205, 10.981], [6.943, 3.136, 14.099], [0.248, 3.002, 9.138], [8.124, 0.929, 5.223], [0.368, 6.146, 10.815], [0.617, 10.808, 17.898], [0.206, 2.528, 23.245], [0.206, 7.782, 23.243], [5.459, 3.681, 23.666], [7.074, 10.512, 17.724], [4.4, 3.8, 15.873], [8.96, 8.932, 23.668], [8.957, 10.368, 22.139], [2.2, 9.191, 18.403], [9.051, 10.779, 19.903], [1.951, 8.93, 23.669], [7.206, 7.784, 23.248], [7.206, 1.278, 21.658], [3.705, 1.278, 21.656], [1.956, 5.117, 22.146], [5.456, 8.932, 23.676], [8.956, 6.49, 23.616], [5.406, 4.884, 14.482], [6.098, 3.445, 16.848], [1.858, 8.731, 16.421], [6.629, 9.632, 16.0], [8.281, 6.869, 16.201], [7.12, 1.127, 19.485], [8.9, 5.211, 19.987], [7.21, 4.004, 21.852], [3.706, 6.53, 21.661], [0.209, 6.521, 21.664], [3.537, 10.742, 17.733], [0.208, 3.995, 21.854], [3.706, 7.78, 23.248], [5.453, 1.24, 23.613], [1.955, 10.365, 22.138], [2.345, 2.484, 19.463], [0.206, 9.245, 21.845], [1.959, 6.488, 23.618], [5.458, 5.121, 22.142], [1.98, 5.457, 19.884], [3.974, 1.264, 19.504], [8.22, 5.0, 16.938], [5.456, 10.369, 22.144], [8.96, 5.119, 22.145], [9.48, 3.514, 17.231], [5.197, 5.377, 19.99], [8.132, 2.609, 18.552], [1.842, 4.104, 18.35], [5.462, 10.478, 20.041], [1.954, 3.677, 23.674], [7.277, 6.316, 14.393], [3.706, 4.003, 21.857], [4.815, 1.734, 15.398], [8.777, 2.262, 15.898], [1.72, 7.149, 15.237], [3.465, 6.235, 15.548], [8.955, 1.238, 23.612], [3.707, 9.252, 21.859], [0.206, 1.271, 21.66], [5.569, 2.469, 19.389], [2.256, 8.183, 13.792], [7.205, 6.531, 21.664], [7.175, 0.576, 14.791], [5.172, 6.932, 14.792], [8.956, 3.68, 23.671], [5.454, 6.49, 23.616], [0.086, 3.083, 18.841], [7.206, 2.534, 23.241], [10.316, 6.438, 19.359], [7.205, 9.252, 21.857], [1.955, 1.235, 23.61], [3.705, 2.53, 23.242], [0.532, 1.328, 19.585], [2.127, 10.496, 20.04], [6.321, 7.513, 16.398], [3.472, 7.788, 18.774], [0.998, 3.358, 16.325], [2.845, 0.644, 13.105], [9.321, 9.499, 17.983], [4.832, 9.076, 14.89], [3.588, 4.329, 17.552], [0.542, 8.313, 19.102], [8.875, 7.303, 18.104], [8.47, 8.916, 15.917], [3.899, 8.97, 12.378], [3.158, 10.606, 15.463], [6.849, 4.472, 18.887], [5.131, 2.115, 12.86], [6.847, 2.166, 15.786], [4.966, 6.888, 12.692], [8.917, 1.882, 13.649], [0.576, 2.346, 13.883], [1.01, 4.97, 14.173], [0.399, 5.446, 17.721], [3.719, 6.373, 19.791]]}, "notes_on_the_results": {"known_limit": "Where our DFT code holds a lanthanide's 4f shell in the core, it uses pslibrary's PAW files with an added f projector. That projector was set by agreement with VASP, so a repeat in VASP isn't wholly independent. "}, "run_times": ["melt and quench of 2 cells with the learned potential PET-MAD, 64 runs (164 atoms): 3,313 to 5,301 s each on 4 vCPUs (AMD EPYC, Intel Xeon).", "r²SCAN relaxation in our DFT code, 128 runs (164 atoms): 157 to 1,051 s each on 16 vCPUs (AMD EPYC, Intel Xeon).", "HSE06 single point in our DFT code, 4 runs (164 atoms): 526 to 1,251 s each on 16 vCPUs (AMD EPYC, Intel Xeon)."]}